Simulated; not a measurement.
{"formula": "TiTa2Se4", "space_group": "C2/m", "property": "magnetic moments under pressure", "method": {"name": "r²SCAN, from cells of slightly less and more volume with the shape and atoms relaxed, at 0 K", "program": "dft", "known_error": "In our tests of r²SCAN on three strongly magnetic metals, the net moment's fall with pressure was within 12% of the measured one in two of them, but three times too small in YFe₂, and in 29 crystals whose d ln m/d ln V was 1 or more, another meta-GGA found no magnetic order in half, and typically differed by a factor of two in the rest."}, "notes": ["The values leave out spin–orbit coupling.", "The remaining notes are on the crystal's structure and ground state.", "Without a U, r²SCAN can turn an insulating sulfide or selenide with moments into a metal, as r²SCAN did GaV₄S₈ in our tests, though most such metals had no gap in HSE06 either.", "r²SCAN can give a metal moments that are too large, or that the real one lacks, and can choose the wrong order."], "caution": "The crystal's structure or ground state is in some doubt; see the notes after the results.", "values": {"log_moment_slope_with_log_volume": 1.1, "hydrostatic_bulk_modulus_GPa": 92.3}, "structure": {"cell": {"a": 14.041, "b": 3.469, "c": 6.311, "beta": 114.68}, "sites": [["Ti", "2a", 0, 0, 0], ["Ta", "4i", 0.2559, 0, 0.3233], ["Se", "4i", 0.103, 0, 0.449], ["Se", "4i", 0.36, 0, 0.0207]], "relaxed_in": "r²SCAN", "starting_structure": "a calculated one from the Alexandria database"}, "ground_state": {"method": "r²SCAN", "program": "dft", "energy_above_hull_meV_per_atom": 34, "magnetic_order": "ferromagnetic", "kind_of_order_is_decided_in_this_method": false}, "notes_on_the_results": {"notes": ["With 2% less and more volume (steps of 0.02 in ln V), and the shape and atoms relaxed, in the same magnetic order, the pressure changes by +1.95 and −1.74 GPa, which is a bulk modulus of 92.3 GPa. Each 1% of volume changes a by 0.41%, b by 0.32% and c by 0.31%, and the angles too.", "The integral of the spin density's size, which is 0.24 μB per atom, changes by −2.15% when squeezed and by +2.25% when stretched, so d ln m/d ln V is 1.10. The net moment changes by −0.005 and +0.004 μB per formula unit.", "The remaining notes are on the crystal's structure and ground state.", "The magnetic order is undecided, since the lowest states are too close to rank with confidence."]}, "run_times": {"this_property": ["r²SCAN relaxation in a fixed cell, 9 runs (7 atoms, 648 k-points, spin-polarised): from 32 s (3 steps) to 74 s (4 steps) on 16 vCPUs (AMD EPYC), summing to 6.8 min."]}}